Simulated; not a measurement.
{"formula": "ZnS", "space_group": "P3m1", "property": "band gap", "method": {"name": "HSE06, without phonons or spin–orbit coupling, but for the values that name the coupling", "program": "dft", "known_error": "In our tests on 150 semiconductors to which it gave 1 to 4 eV, HSE06 missed the measured gap by 0.3 eV on average, and was up to about 1 eV too narrow in ionic ones."}, "structure": {"cell": {"a": 3.81, "c": 62.275}, "sites": [["Zn", "1a", 0, 0, 0], ["Zn", "1a", 0, 0, 0.1001], ["Zn", "1a", 0, 0, 0.25], ["Zn", "1a", 0, 0, 0.3501], ["Zn", "1a", 0, 0, 0.5], ["Zn", "1a", 0, 0, 0.65], ["Zn", "1a", 0, 0, 0.8], ["Zn", "1b", "1/3", "2/3", 0.15], ["Zn", "1b", "1/3", "2/3", 0.3], ["Zn", "1b", "1/3", "2/3", 0.45], ["Zn", "1b", "1/3", "2/3", 0.6], ["Zn", "1b", "1/3", "2/3", 0.7001], ["Zn", "1b", "1/3", "2/3", 0.85], ["Zn", "1b", "1/3", "2/3", 0.9501], ["Zn", "1c", "2/3", "1/3", 0.05], ["Zn", "1c", "2/3", "1/3", 0.2], ["Zn", "1c", "2/3", "1/3", 0.4], ["Zn", "1c", "2/3", "1/3", 0.55], ["Zn", "1c", "2/3", "1/3", 0.75], ["Zn", "1c", "2/3", "1/3", 0.9], ["S", "1a", 0, 0, 0.0375], ["S", "1a", 0, 0, 0.1375], ["S", "1a", 0, 0, 0.2874], ["S", "1a", 0, 0, 0.3875], ["S", "1a", 0, 0, 0.5375], ["S", "1a", 0, 0, 0.6875], ["S", "1a", 0, 0, 0.8375], ["S", "1b", "1/3", "2/3", 0.1875], ["S", "1b", "1/3", "2/3", 0.3376], ["S", "1b", "1/3", "2/3", 0.4875], ["S", "1b", "1/3", "2/3", 0.6374], ["S", "1b", "1/3", "2/3", 0.7375], ["S", "1b", "1/3", "2/3", 0.8874], ["S", "1b", "1/3", "2/3", 0.9875], ["S", "1c", "2/3", "1/3", 0.0876], ["S", "1c", "2/3", "1/3", 0.2375], ["S", "1c", "2/3", "1/3", 0.4375], ["S", "1c", "2/3", "1/3", 0.5875], ["S", "1c", "2/3", "1/3", 0.7875], ["S", "1c", "2/3", "1/3", 0.9375]], "relaxed_in": "r²SCAN", "starting_structure": "a calculated one from the Materials Project"}, "values": {"band_gap_eV": 3.39, "gap_type": "direct", "valence_top_at": "Γ", "conduction_bottom_at": "Γ", "least_direct_gap_eV": 3.39, "band_gap_with_spin_orbit_eV": 3.38}, "measured": ["Measured on ZnS (phase not stated): band gap 3.8 eV (298 K).", "Measured on ZnS (β, F-43m): band gap 3.66 eV.", "Measured on ZnS (phase not stated): band gap 3.66 eV (direct, bulk).", "Measured on ZnS (cubic, F-43m): band gap 3.67 eV (298 K).", "Measured on ZnS (phase not stated): band gap 3.68 eV (300 K, direct).", "Measured on ZnS (sphalerite, F-43m): band gap 3.6 eV (at Γ)."], "ground_state": {"method": "r²SCAN", "program": "dft", "energy_above_hull_meV_per_atom": 0, "band_gap_eV": 2.71, "magnetic_order": "none"}, "notes_on_the_results": {"notes": ["The gap with spin–orbit coupling is HSE06's, less the 0.01 eV that the coupling takes from the gap in r²SCAN on this structure."]}, "run_times": {"this_property": ["HSE06 single point with band energies (40 atoms, 36 k-points, bands at 1 k-point): 81 s on 32 vCPUs (AMD EPYC).", "r²SCAN+SOC single point with band energies (40 atoms, 36 k-points, with a search for the band edges over many further k-points): 3.1 min on 16 vCPUs (AMD EPYC).", "Together these used 93 vCPU-minutes.", "Of these, the runs added for a study of the band edges with spin–orbit coupling (methods run: r²SCAN+SOC) used 49 vCPU-minutes.", "A calculation may also rest on runs that weren't added for it."]}}